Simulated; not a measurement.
{"what": "the Hf 4f and O 1s XPS lines at a defect", "defect": "a vacancy of O", "place": "5.5 Å into the amorphous HfO₂ from interface 2, amorphous In₃GaZn₂O₈ over amorphous HfO₂", "stack": "amorphous HfO₂ on amorphous In₃GaZn₂O₈", "series": ["XPS lines: the O vacancy in a stack of amorphous HfO₂ on amorphous In₃GaZn₂O₈, by its depth at interface 2, amorphous In₃GaZn₂O₈ over amorphous HfO₂"], "model": "The clean cell has 260 atoms and is 11.0 × 11.0 Å in the plane. It repeats 14 Å of amorphous In₃GaZn₂O₈ and 12 Å of amorphous HfO₂, with no vacuum. The periodic stack has 14 Å of amorphous In₃GaZn₂O₈ and 12 Å of amorphous HfO₂, with two abrupt interfaces and no hydrogen. Both glasses were melted and quenched together, with walls to keep their cations from mixing, on the learned potential NEP89, and then annealed on the learned potential PET-MAD, while a restraint kept the layers from polarising along the normal. This one was chosen from 8 that r²SCAN relaxed, by their energies, gaps, built-in fields and odd coordinations. It was quenched as InGaZnO₄, and In then replaced half of the Ga, evenly in depth and on the sites with more neighbours. r²SCAN aged it by keeping whichever of 812 local disturbances lowered it, and relaxed its atoms and its period at a fixed area. The glass rearranged on that replacement, with atoms moving by up to 2.3 Å, so a site may have other neighbours than in the InGaZnO₄ stack. The disorder of so small a cell leaves a built-in field of about 0.4 V/nm in the amorphous In₃GaZn₂O₈, in r²SCAN. It is one model of many possible local structures.", "method": "XPS binding energies by ΔSCF in VASP 6.6.1, with plane waves to 420 eV and PAW potentials, in the screened hybrid HSE06, the meta-GGA r²SCAN and the GGA PBEsol, each self-consistent. A binding energy is the total energy with one core electron taken from one atom, less the ground state's, with the atoms held. The valence electrons relax about the hole. The hole is spherical and has no spin, and the other core electrons are frozen, so there are no multiplets, spin–orbit splittings, satellites or widths. The structures were relaxed beforehand in our DFT code's HSE06. The runs have the one k-point (¼, ¼, ¼). The electron leaves the cell, and the hole's periodic images are removed by this study's own solution of Komsa and Pasquarello's model, with the layers' calculated optical permittivities. That leaves a lone hole at its nearest interface, with the thick layer on each side going on for ever, and with any layer of under 8.5 Å between them as it is. No layer has free carriers. The defect has the lowest form that a search found near its site, from starts that were built by rule or proposed by learned potentials. It's named as it was built, and its bonds show what it became. Only a few of the added and near atoms have a hole. Most near ones were picked for a bond to an added atom or for the largest change of their potential in our DFT code, so they aren't typical. Each charge has the spin that a search for lower electronic states found in our DFT code, and keeps it with the hole. Of the charges that stayed at the defect, those given are up to three that HSE06 has lowest as the Fermi level crosses the upper half of the gap of amorphous In₃GaZn₂O₈, with the one at its top, and the neutral one of a bare O vacancy. None under −4 was tried, and those over +4 only for some impurities and added protons. The defect's own images are removed by that model too, with static permittivities, and its cell is lined up with the clean stack at the far atoms. The PAW files are Ga_d, Hf_sv_GW, In_d, O and Zn. VASP's warning from BRMIX comes once, as a charged cell's run starts from neutral atoms' densities, and is harmless there. Where mixing didn't settle, a run went on by direct minimisation, and any error from FEXCP is that first try's.", "known_errors": "Against measurements, this study's HSE06 values (r²SCAN's at metals) were off on average by 0.32 eV (28.4%) in 55 shifts of atoms at interfaces or defects (with the right sign in 50 of the 51 of 0.3 eV or more), 0.33 eV (12.1%) in 16 shifts between layers (with the right sign in 16 of the 16 of 0.3 eV or more) and 0.42 eV (42% of a typical shift of 1 eV) in 38 lines counted from another element's or from a metal's Fermi level. Our marks are 25% with nine right signs in ten for each of the first two groups, and 0.5 eV for the third. By those, the first misses. Without GeO₂'s values, whose miss led us to change Ge's PAW file, the first group was 0.29 eV (26.6%) off, and the first misses. 49 more measured values have no calculated one. A measured peak's assignment to a bonding is itself often inferred, and some were measured on another shell, as Ga's and Ge's 3d. Of the shifts in the first two groups, O's 12 were 0.50 eV (32.1%) off. As a test of the frozen core, HSE06's shifts between gas molecules were set against all-electron ΔSCF in PySCF: Hf 4f was, on average over 3 shifts, 0.29 eV (21%) too large; O 1s was, on average over 15 shifts, 0.02 eV (1%) off. In r²SCAN, a cell of twice the area moved six shifts in three clean stacks by up to 0.04 eV (4% of a shift of 1 eV), and a 4 × 4 mesh of k-points by up to 0.01. A shift between two layers includes this model's interface dipole. Its error can only be judged from the band offsets, which have the functional's own error too. Over this study's defects the size checks average 0.02, 0.03 and 0.07 eV at charges 0, ±1 and ±2 (about 9, 3 and 6% of the initial-state changes), though far-reaching forms have none. At ±3 and ±4, where few have one, the correction for the defect's images averages 0.4 eV (25%). No higher charge has one, so those are the least sure. ", "notes": ["With the defect in charge +2, O92 lies 1.7 Å from its own site in the clean stack; 6 bonds beyond the defect's own atoms have formed or broken, so the changes include a rearrangement of the stack.", "In a cell of twice the area, charge 0 didn't stay at the defect or gave no result, so it may be bound only by the small cell.", "No value is given where the ground state's electrons don't lie as in the state that was relaxed. That is so in PBEsol for Hf167 in charge 0, O92 in charge 0, Hf166 in charge 0 and O216 in charge 0."], "conventions": "A shift is positive where the binding energy is higher, and counts from a layer's mean line in the clean stack: Hf 4f and O 1s from that of the amorphous HfO₂ and O 1s from that of the amorphous In₃GaZn₂O₈. A mean line is that of the layer's regular inner atoms, with their mean initial state and the mean screening of up to three of them. A shift's initial-state part is that of the core's Kohn–Sham level in the ground state, and its final-state part is the rest, which comes from how the hole is screened. Where both layers have an element, each atom's shift counts from the layer in which it lies. No shift between the two layers is given, since this model's interface dipole is probably far from a real stack's. Each binding energy is calculated as a difference from the same line in a gas, and put on an absolute scale by the measured O 1s at 539.9 eV in H₂O (as given in Huang, J. Chem. Theory Comput., 20, 7990, 2024). A shift uses no measured value. The valence edge of amorphous In₃GaZn₂O₈ is its bulk's, at the layer's middle in the clean stack, in each functional's own bands, and a crystal's includes spin–orbit coupling. Its distance from this cell's last filled level is our DFT code's, with r²SCAN's for PBEsol. A measurement from the Fermi level is higher by that level's height over the edge. An IAO charge is an atom's charge in our DFT code's intrinsic atomic orbitals, in HSE06, without the hole. Atoms keep their numbers in the clean stack. A depth counts from the plane that divides two layers, which an interface's own atoms can lie on either side of. Interface 1 is amorphous In₃GaZn₂O₈ under amorphous HfO₂. Interface 2 is amorphous In₃GaZn₂O₈ over amorphous HfO₂. Added atoms follow the last. A change is an atom's binding energy with the defect, less its own in the clean stack. Places in Å count from the defect's centre, with z across the layers. A size check is what a cell of twice the area, relaxed again, would add to a line's initial-state part, going by the potential at that atom in our DFT code's HSE06. The values don't include it.", "mean_lines_of_the_clean_stack": [{"line": "O 1s", "layer": "amorphous In₃GaZn₂O₈", "inner_atoms": 45, "of_which_a_hole_counts_in_the_mean": 3, "shift_eV": "the zero", "O 1s binding energy from the valence edge of amorphous In₃GaZn₂O₈, eV": {"HSE06": 527.84, "r²SCAN": 528.68, "PBEsol": 529.04}, "standard_deviation_of_their_initial_state_shifts_in_PBEsol_eV": 0.3, "slope_of_the_layer's_initial_state_shifts_along_z_in_PBEsol_eV_per_nm": -0.44, "part of the line that is screening by the other layers, in the continuum model, eV": 0.0}, {"line": "Hf 4f", "layer": "amorphous HfO₂", "inner_atoms": 20, "of_which_a_hole_counts_in_the_mean": 3, "shift_eV": "the zero", "Hf 4f binding energy on a scale that puts the mean O 1s line of the amorphous HfO₂ at 531 eV, less that of gaseous HfF₄ from the vacuum, eV": {"HSE06": -8.03, "r²SCAN": -7.96, "PBEsol": -8.09}, "standard_deviation_of_their_initial_state_shifts_in_PBEsol_eV": 0.27, "slope_of_the_layer's_initial_state_shifts_along_z_in_PBEsol_eV_per_nm": 0.06, "part of the line that is screening by the other layers, in the continuum model, eV": 0.0}, {"line": "O 1s", "layer": "amorphous HfO₂", "inner_atoms": 43, "of_which_a_hole_counts_in_the_mean": 3, "shift_eV": "the zero", "standard_deviation_of_their_initial_state_shifts_in_PBEsol_eV": 0.28, "slope_of_the_layer's_initial_state_shifts_along_z_in_PBEsol_eV_per_nm": 0.06, "part of the line that is screening by the other layers, in the continuum model, eV": 0.0}], "the_same_atoms_in_the_clean_stack": [{"atom": "Hf167", "place": "5.2 Å into the amorphous HfO₂ from interface 1", "bonds_angstrom": {"O221": 1.961, "O92": 1.988, "O254": 2.067, "O139": 2.175, "O201": 2.219, "O243": 2.311, "O246": 2.449}, "iao_charge": 1.5, "Hf 4f shift, eV": {"HSE06": -0.5, "r²SCAN": -0.47, "PBEsol": -0.44}, "parts_of_PBEsol's_shift_eV": {"initial_state": -0.47, "final_state": 0.03}}, {"atom": "O92", "place": "6.2 Å into the amorphous HfO₂ from interface 2", "bonds_angstrom": {"Hf166": 1.933, "Hf167": 1.988}, "bond_angles_degrees": [122], "iao_charge": -0.73, "O 1s shift, eV": {"HSE06": -0.81, "r²SCAN": -0.75, "PBEsol": -0.73}, "parts_of_PBEsol's_shift_eV": {"initial_state": -0.66, "final_state": -0.07}}, {"atom": "Hf166", "place": "4.7 Å into the amorphous HfO₂ from interface 2", "bonds_angstrom": {"O92": 1.933, "O202": 2.035, "O126": 2.067, "O219": 2.093, "O247": 2.132, "O184": 2.558}, "iao_charge": 1.55, "Hf 4f shift, eV": {"HSE06": -0.22, "r²SCAN": -0.22, "PBEsol": -0.2}, "parts_of_PBEsol's_shift_eV": {"initial_state": -0.25, "final_state": 0.05}}, {"atom": "O216", "place": "3.0 Å into the amorphous HfO₂ from interface 2", "bonds_angstrom": {"Hf148": 1.997, "Hf176": 2.046, "Hf156": 2.143}, "bond_angles_degrees": [107, 126, 126], "iao_charge": -0.74, "O 1s shift, eV": {"HSE06": -0.14, "r²SCAN": -0.13, "PBEsol": -0.11}, "parts_of_PBEsol's_shift_eV": {"initial_state": -0.18, "final_state": 0.07}}], "with_the_defect": [{"charge": "+2", "net_spin_moment_mu_B": 0, "Fermi levels at which our DFT code's HSE06 has it lowest of the charges that stayed at the defect, in eV over the valence edge of amorphous In₃GaZn₂O₈ where that layer comes nearest, in a gap of 2.26 eV": [0.0, 2.26], "place": "5.5 Å into the amorphous HfO₂ from interface 2", "new_bonds_angstrom": {"O86–Hf176": 2.25, "O92–Hf156": 2.12, "O94–Hf176": 2.67, "Hf144–O195": 2.52}, "broken_bonds_angstrom": {"In5–O195": 3.1, "Ga19–O76": 2.45, "O129–Hf159": 2.98, "O139–Hf173": 3.22, "Hf172–O201": 3.04}, "atoms_with_a_hole": [{"atom": "Hf167", "which": "2.2 Å from the defect's centre", "place": "5.0 Å into the amorphous HfO₂ from interface 1", "bonds_angstrom": {"O221": 1.95, "O139": 1.958, "O92": 2.044, "O201": 2.133, "O243": 2.154, "O246": 2.421}, "iao_charge": 1.54, "Hf 4f shift, eV": {"HSE06": 0.19, "r²SCAN": 0.17, "PBEsol": 0.13}, "parts_of_PBEsol's_shift_eV": {"initial_state": 0.09, "final_state": 0.04}, "change_eV": {"HSE06": 0.69, "r²SCAN": 0.63, "PBEsol": 0.57}, "parts_of_PBEsol's_change_eV": {"initial_state": 0.56, "final_state": 0.01}, "size_check_eV": 0.03}, {"atom": "O92", "which": "1.3 Å from the defect's centre", "place": "5.4 Å into the amorphous HfO₂ from interface 2", "bonds_angstrom": {"Hf167": 2.044, "Hf166": 2.081, "Hf156": 2.122}, "bond_angles_degrees": [108, 116, 131], "iao_charge": -0.77, "O 1s shift, eV": {"HSE06": 0.31, "r²SCAN": 0.29, "PBEsol": 0.26}, "parts_of_PBEsol's_shift_eV": {"initial_state": 0.22, "final_state": 0.04}, "change_eV": {"HSE06": 1.11, "r²SCAN": 1.04, "PBEsol": 0.99}, "parts_of_PBEsol's_change_eV": {"initial_state": 0.89, "final_state": 0.1}, "size_check_eV": 0.03}, {"atom": "Hf166", "which": "3.1 Å from the defect's centre", "place": "4.4 Å into the amorphous HfO₂ from interface 2", "bonds_angstrom": {"O126": 2.004, "O202": 2.04, "O92": 2.081, "O247": 2.129, "O219": 2.142, "O184": 2.266}, "iao_charge": 1.61, "Hf 4f shift, eV": {"HSE06": 0.49, "r²SCAN": 0.46, "PBEsol": 0.42}, "parts_of_PBEsol's_shift_eV": {"initial_state": 0.41, "final_state": 0.01}, "change_eV": {"HSE06": 0.72, "r²SCAN": 0.67, "PBEsol": 0.63}, "parts_of_PBEsol's_change_eV": {"initial_state": 0.66, "final_state": -0.03}, "size_check_eV": 0.13}, {"atom": "O216", "which": "2.3 Å from the defect's centre", "place": "3.2 Å into the amorphous HfO₂ from interface 2", "bonds_angstrom": {"Hf176": 1.999, "Hf148": 2.073, "Hf156": 2.098}, "bond_angles_degrees": [106, 120, 133], "iao_charge": -0.74, "O 1s shift, eV": {"HSE06": 0.3, "r²SCAN": 0.29, "PBEsol": 0.26}, "parts_of_PBEsol's_shift_eV": {"initial_state": 0.17, "final_state": 0.09}, "change_eV": {"HSE06": 0.45, "r²SCAN": 0.42, "PBEsol": 0.37}, "parts_of_PBEsol's_change_eV": {"initial_state": 0.35, "final_state": 0.02}, "size_check_eV": -0.12}], "near_atoms_angstrom": {"O92": [1.23, -0.48, 0.09], "Hf156": [0.01, -1.54, 1.46], "Hf167": [0.89, -0.83, -1.89], "O216": [-0.26, 0.36, 2.3], "O226": [-1.86, -1.6, 0.43], "Hf176": [-0.09, 2.22, 1.58], "O246": [0.23, -2.7, -0.51], "O221": [1.58, 0.98, -2.07], "O131": [-0.59, 2.81, -0.29], "O126": [1.93, 1.85, 1.29], "Hf166": [2.95, 0.13, 1.1], "O138": [-2.21, 1.87, 1.35], "O247": [1.9, -1.22, 2.36], "O243": [-0.91, -1.79, -2.58], "O187": [-2.12, 1.38, -2.38], "Hf165": [-2.81, 2.08, -0.54], "Hf160": [-1.77, -3.03, -1.14]}, "PBEsol's initial-state changes of the near atoms' lines, with no hole, eV": {"O92 1s": 0.89, "Hf156 4f": 0.29, "Hf167 4f": 0.56, "O216 1s": 0.35, "O226 1s": 0.4, "Hf176 4f": 0.17, "O246 1s": 0.31, "O221 1s": 0.2, "O131 1s": 0.31, "O126 1s": 0.19, "Hf166 4f": 0.66, "O138 1s": 0.12, "O247 1s": 0.15, "O243 1s": 0.56, "O187 1s": 0.38, "Hf165 4f": 0.17, "Hf160 4f": 0.32}}, {"charge": "0", "net_spin_moment_mu_B": 0, "Fermi levels at which our DFT code's HSE06 has it lowest of the charges that stayed at the defect, in eV over the valence edge of amorphous In₃GaZn₂O₈ where that layer comes nearest, in a gap of 2.26 eV": "none", "place": "5.5 Å into the amorphous HfO₂ from interface 2", "atoms_with_a_hole": [{"atom": "Hf167", "which": "2.1 Å from the defect's centre", "place": "5.2 Å into the amorphous HfO₂ from interface 1", "bonds_angstrom": {"O221": 1.963, "O92": 1.973, "O139": 2.18, "O201": 2.21, "O243": 2.322, "O246": 2.407}, "iao_charge": 1.21, "Hf 4f shift, eV": {"HSE06": -1.13, "r²SCAN": -1.03}, "change_eV": {"HSE06": -0.63, "r²SCAN": -0.56}}, {"atom": "O92", "which": "2.9 Å from the defect's centre", "place": "6.2 Å into the amorphous HfO₂ from interface 2", "bonds_angstrom": {"Hf166": 1.94, "Hf167": 1.973}, "bond_angles_degrees": [118], "iao_charge": -0.71, "O 1s shift, eV": {"HSE06": -0.82, "r²SCAN": -0.72}, "change_eV": {"HSE06": -0.01, "r²SCAN": 0.03}}, {"atom": "Hf166", "which": "3.2 Å from the defect's centre", "place": "4.7 Å into the amorphous HfO₂ from interface 2", "bonds_angstrom": {"O92": 1.94, "O202": 2.044, "O126": 2.061, "O219": 2.108, "O247": 2.12, "O184": 2.682}, "iao_charge": 1.49, "Hf 4f shift, eV": {"HSE06": -0.54, "r²SCAN": -0.51}, "change_eV": {"HSE06": -0.31, "r²SCAN": -0.3}}, {"atom": "O216", "which": "2.4 Å from the defect's centre", "place": "3.2 Å into the amorphous HfO₂ from interface 2", "bonds_angstrom": {"Hf176": 2.028, "Hf148": 2.033, "Hf156": 2.121}, "bond_angles_degrees": [113, 123, 123], "iao_charge": -0.74, "O 1s shift, eV": {"HSE06": -0.13, "r²SCAN": -0.07}, "change_eV": {"HSE06": 0.01, "r²SCAN": 0.05}}], "near_atoms_angstrom": {"Hf167": [0.95, -0.72, -1.7], "Hf156": [-0.12, -1.56, 1.48], "Hf176": [0.12, 1.87, 1.07], "O216": [-0.26, 0.36, 2.37], "O221": [1.65, 1.12, -1.68], "O226": [-1.97, -1.71, 0.54], "O246": [0.22, -2.63, -0.43], "O126": [2.13, 1.57, 1.24], "O92": [2.53, -1.3, -0.67], "O131": [-0.65, 2.86, -0.52], "O138": [-2.02, 1.97, 1.36], "O247": [1.88, -1.34, 2.13], "Hf166": [3.1, -0.2, 0.82], "O243": [-0.93, -1.83, -2.49], "Hf165": [-2.76, 2.09, -0.53], "O187": [-2.13, 1.52, -2.47], "Hf160": [-1.8, -3.0, -1.07]}}], "agreement_of_the_functionals_on_the_changes": {"margin": 0.1, "all methods": {"on_each_atom's_sign": {"agree": 6, "disagree": 0, "too_close_to_tell": 2}, "on_each_pair's_order": {"agree": 26, "disagree": 0, "too_close_to_tell": 2}}, "r²SCAN against HSE06": {"on_each_atom's_sign": {"agree": 6, "disagree": 0, "too_close_to_tell": 2}, "on_each_pair's_order": {"agree": 26, "disagree": 0, "too_close_to_tell": 2}, "mean_difference": -0.00625, "mean_absolute_difference_as_percent_of_the_mean_size": 9.4, "mean_absolute_difference_in_changes_between_atoms_as_percent_of_their_mean_size": 9.0}, "PBEsol against HSE06": {"on_each_atom's_sign": {"agree": 4, "disagree": 0}, "on_each_pair's_order": {"agree": 5, "disagree": 0, "too_close_to_tell": 1}, "mean_difference": -0.103, "mean_absolute_difference_as_percent_of_the_mean_size": 13.8, "mean_absolute_difference_in_changes_between_atoms_as_percent_of_their_mean_size": 7.5}}, "median minutes for one hole on 32 CPUs, with each functional starting from the last one's orbitals": {"PBEsol": 13.7, "r²SCAN": 9.2, "HSE06": 98.6}, "run_times": ["single points of the ground state in VASP, in PBEsol, then r²SCAN, then HSE06, 3 runs (259 to 260 atoms): 6,895 to 9,295 s each on 32 vCPUs (AMD EPYC, Intel Xeon).", "single points with a core hole in VASP, in PBEsol, then r²SCAN, then HSE06, 21 runs (259 to 260 atoms): 5,934 to 14,204 s each on 32 vCPUs (AMD EPYC, Intel Xeon)."]}